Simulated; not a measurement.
{"formula": "Sr2Pt4Al3Sn", "space_group": "P-4m2", "property": "Bader charges", "method": {"name": "r²SCAN, with Bader's analysis of the density", "program": "our DFT code", "known_error": "In our tests on over 100 crystals, our DFT code's and VASP's mean charges of an element differed by 0.01 e in the median, and by about 0.3 e at most, in perchlorates, where our DFT code's match a calculation with all the electrons."}, "notes": ["Sites are numbered by element in the order of the structure's list, and are given only where an element's atoms differ by 0.05 e or more.", "A Bader charge is not an oxidation state: in a salt it's usually smaller, and in an alloy it also counts how the atoms share the space.", "Our own script averages the atoms' charges, and gives any maximum of the density on a bond between two like atoms of a non-metal or metalloid to those atoms.", "Electrons between the atoms, as in an electride, count as an atom's unless the density has a maximum there.", "The values leave out spin–orbit coupling."], "structure": {"cell": {"a": 4.491, "c": 10.173}, "sites": [["Sr", "2g", 0, 0.5, 0.2396], ["Pt", "1a", 0, 0, 0], ["Pt", "1b", 0.5, 0.5, 0], ["Pt", "2g", 0, 0.5, 0.6384], ["Al", "1c", 0.5, 0.5, 0.5], ["Al", "2g", 0, 0.5, 0.8843], ["Sn", "1d", 0, 0, 0.5]], "relaxed_in": "r²SCAN", "starting_structure": "a calculated one from the Alexandria database"}, "values": {"mean_charges_e": {"Sr": 1.43, "Pt": -2.18, "Al": 1.8, "Sn": 0.46}, "charges_of_unlike_sites_e": {"Pt1": -1.94, "Pt2": -1.95, "Pt3": -2.41, "Al1": 1.6, "Al2": 1.89}, "mean_basin_volumes_Å3": {"Sr": 17.8, "Pt": 31.2, "Al": 8.0, "Sn": 20.4}}, "ground_state": {"method": "r²SCAN", "program": "our DFT code", "energy_above_hull_meV_per_atom": 41, "magnetic_order": "none"}, "run_times": {"this_property": ["Our DFT code, r²SCAN single point with Bader charges (10 atoms, 432 k-points): 37 s on 4 vCPUs (AMD EPYC)."]}}